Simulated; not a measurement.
{"formula": "CeHg3", "space_group": "P6_3/mmc", "property": "a calculation that gave no result", "of": {"calculation": "magnetocrystalline anisotropy", "settings": {"functional": "r2SCAN", "self-consistent": false}}, "method": {"name": "magnetocrystalline anisotropy, for the crystal as relaxed in r²SCAN", "program": "dft"}, "notes": ["The remaining notes are on the crystal's structure and ground state.", "r²SCAN leaves the 4f electron of trivalent Ce at the Fermi level, which can make an insulator a metal. A partly filled 4f shell has several states in r²SCAN, and a calculation can end in one that is up to 0.1 eV per atom above the lowest.", "r²SCAN can give a metal moments that are too large, or that the real one lacks, and can choose the wrong order."], "caution": "The crystal's structure or ground state is in some doubt; see the notes after the results.", "structure": {"cell": {"a": 6.834, "c": 5.009}, "sites": [["Ce", "2c", "1/3", "2/3", 0.25], ["Hg", "6h", 0.8388, 0.6776, 0.25]], "relaxed_in": "r²SCAN", "starting_structure": "a calculated one from the Materials Project"}, "ground_state": {"method": "r²SCAN", "program": "dft", "energy_above_hull_meV_per_atom": 0, "magnetic_order": "antiferromagnetic", "kind_of_order_is_decided_in_this_method": false}, "notes_on_the_results": {"notes": ["The anisotropy is not settled, since the spins' response to spin–orbit coupling could not be solved.", "The remaining notes are on the crystal's structure and ground state.", "Learned potentials relaxed some other structures of this formula and put them higher, and DFT didn't calculate them, so one may still be lower.", "The magnetic order is undecided, since the states that were compared may fill their orbitals differently.", "Spin–orbit coupling takes the ground state's density of states at the Fermi level from 0.68 to 2.13 per eV per atom. So large a change may come from a sharp peak, and is then unreliable."]}, "run_times": {"this_calculation": ["r²SCAN single point with force-theorem magnetic anisotropy, stopped by an error (16 atoms, 144 k-points, spin-polarised): 6.5 min on 16 vCPUs (AMD EPYC)."]}}